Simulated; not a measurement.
{"formula": "TeSe2", "space_group": "R-3m", "property": "point defect", "of": {"defect": "F on Se's site"}, "method": {"name": "DD-RSH-CAM supercell at one k-point, with the atoms held where r²SCAN+rVV10 left them after a search in PBEsol, and corrected for its size", "program": "VASP 6.6.1, with our DFT code for the band gap and the permittivities, and pydefect 0.10.1 for the correction", "known_error": "Seventeen donors' levels were 0.19 eV from measured ones on average, but the six deeper than 0.1 eV were 0.4 off and the worst 1.7."}, "notes": ["Those differ slightly, which adds to the error of any difference between the runs, and can by itself fail a check.", "Charges from +1 to −1 were calculated, in a supercell of 48 atoms whose images lie 11.0 Å apart. There, at one mean-value k-point, away from Γ, VASP relaxed eleven defect structures with PBEsol, and then, with r²SCAN+rVV10, the best at each charge that the defect held. A relaxation stops, often at its first step in the second functional, once it is predicted to gain under 4 meV more in the first or 8 meV in the second, and that gain is counted. One that runs out of steps may have up to 50 meV left. The size correction (after Kumagai and Oba) uses a static permittivity of 10 to 165 by axis, from our DFT code's perturbation theory with r²SCAN. That functional gives this crystal a direct gap of only 0.25 eV, so the permittivity is a rough one, from a coarse k-mesh that avoids the points of high symmetry.", "VASP then ran DD-RSH-CAM on four of the defect's structures and on the perfect cell, with the atoms held. Those are the states that were stable in r²SCAN or might become so, and the hybrid hasn't tested any other charge. The valence-band top is the perfect cell's highest level, moved by r²SCAN's step from its k-point to the true top, and the gap of 0.3 eV is DD-RSH-CAM's by our DFT code. These values leave out spin–orbit coupling, which narrows the ground state's gap by 0.12 eV. DD-RSH-CAM's share of exact exchange falls from 100% at short range to 5% at long range, which is the inverse of the crystal's electronic permittivity, and is half way between at 0.4 Å.", "Only the nearest neighbours are listed, so longer bonds may be left out.", "A shallow level's depth isn't the hybrid's own, since the model takes its mass and permittivity from the study in r²SCAN.", "The remaining notes are on the crystal's structure and ground state.", "The ground state's two gaps alone don't show whether spin–orbit coupling has inverted the bands.", "With spin–orbit coupling a gap in r²SCAN+rVV10 is usually too narrow, unless the bands are inverted, so it needn't be nearer the real one than the gap without."], "caution": "The crystal's structure or ground state is in some doubt; see the notes after the results.", "values": {"host_band_gap_eV": 0.34, "stable_charges": [1, 0], "transition_levels": [{"charges": "+1/0", "above_valence_band_eV": 0.34, "below_conduction_band_eV": 0.0, "kind": "shallow donor"}]}, "structure": {"cell": {"a": 3.937, "c": 18.792}, "sites": [["Te", "3a", 0, 0, 0], ["Se", "6c", 0, 0, 0.2448]], "relaxed_in": "r²SCAN+rVV10", "starting_structure": "a calculated one from the Alexandria database"}, "ground_state": {"method": "r²SCAN+rVV10", "program": "our DFT code", "energy_above_hull_meV_per_atom": 19, "magnetic_order": "none"}, "notes_on_the_results": {"notes": ["As the Fermi level rises through the gap, the defect's charge goes from +1 to 0. (+1/0) is shallow: no deeper state of its electron was found, and a hydrogen-like model with a calculated band mass of 0.12 free-electron masses binds it by under 0.01 eV. No negative state was found to be stable in the gap (though the crossing (+1/−1) lies only 0.40 eV inside the conduction band).", "Counting from the valence-band top, the study from r²SCAN+rVV10's energies, in HSE06's gap of 0.4 eV, has (+1/0) shallow, under 0.01 eV from the conduction-band bottom by a hydrogen-like model.", "At a charge of +1, it has 3 Te at 2.47 to 2.50 Å, where Se had 3 Te at 2.82 Å, and lies 0.7 Å off the site.", "The remaining notes are on the crystal's structure and ground state.", "The crystal lies 19 meV per atom above another structure of this formula, one from the Materials Project in space group C2, whose strongest bonds, judged by their lengths, form chains.", "In r²SCAN+rVV10, a gap as narrow as this crystal's is often half the real one, or less."]}, "run_times": {"this_property": ["Our DFT code, r²SCAN DFPT permittivity and Born charges with their ground state (3 atoms, 500 k-points, further k-points of its own for the field's response): 67 s on 4 vCPUs (AMD EPYC).", "Our DFT code, RPA@r²SCAN dielectric matrix at one q-point with its ground state (3 atoms, 4 k-points, 755 empty bands, 150 eV screening cutoff): 6 s on 4 vCPUs (AMD EPYC).", "Our DFT code, DD-RSH-CAM single point (3 atoms, 196 k-points): 21 s on 16 vCPUs (AMD EPYC).", "Our DFT code, DD-RSH-CAM's screened stand-in single point with band energies, 3 runs (3 atoms, 196 k-points, bands at 3 k-points): 31 to 41 s each on 16 vCPUs (AMD EPYC), summing to 1.7 min.", "Our DFT code, r²SCAN single point, 2 runs (3 atoms): 6 s (108 k-points) and 6 s (500 k-points) on 4 vCPUs (AMD EPYC).", "Our DFT code, r²SCAN single point with band energies, 5 runs (3 atoms, 256 k-points): from 5 s (bands at 15 k-points) to 9 s (bands at 156 k-points) on 4 vCPUs (AMD EPYC), summing to 31 s.", "Our DFT code, HSE06 single point with band energies, 2 runs (3 atoms, 196 k-points, bands at 3 k-points): 26 to 27 s each on 16 vCPUs (AMD EPYC).", "Our DFT code, r²SCAN DFPT permittivity and Born charges with their ground state (3 atoms, 108 k-points): 91 s on 4 vCPUs (AMD EPYC).", "Our DFT code, r²SCAN DFPT Γ-point phonons with their ground state (3 atoms, 108 k-points): 2.6 min on 4 vCPUs (AMD EPYC).", "pydefect, finite-size charge corrections, 15 runs: 3 to 4 s each on 4 vCPUs (AMD EPYC), summing to 51 s.", "Its runs, timed or not, include those on the perfect crystal, and the semilocal search for the defect's structures."]}}